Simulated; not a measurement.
{"material": "amorphous Al₀.₉Sn₀.₁O₁.₅₅ on GaN", "family": "amorphous insulators on GaN and silicon carbide", "design": {"channel": "GaN", "host": "Al", "guest": "Sn", "share": 0.1, "nitrogen": 0}, "what": "one periodic stack of amorphous Al₀.₉Sn₀.₁O₁.₅₅ and GaN(0001), with two interfaces", "formula": "Al46Ga120Sn5H18N120O88", "method": "Quenched from the melt with the learned potential PET-MAD, and partly relaxed in r²SCAN with the channel's inner planes held. The barriers use this stack's line-up, HSE06 edges for the channel, and dielectric-dependent PBE0 edges for the vibrating glass. The channel is two mirrored halves, whose backs are capped with hydrogen and face each other across a gap.", "check_against_measurements": {"summary": "Barriers for holes were compared with 18 photoemission values from three groups, mostly of simple oxides on GaN. A change of insulator within one group's values was 0.63 eV off, against 1.03 eV for predicting no change, but among the metal oxides alone it was hardly better than predicting no change. Barriers for electrons failed the same check (1.6 eV off, no better than no change), and oxynitrides, the interface's own dipole and the other properties are unchecked.", "properties": {"barrier for holes": {"bar": "missed, with an error in a change of 0.63 eV, where 0.5 was allowed and predicting no change gives 1.03", "least_change_taken_as_resolved": "0.65 eV"}}, "failed": {"barrier for electrons": "an error in a change of 1.63 eV, against a bar of 0.50 and 1.60 for predicting no change"}}, "known_limit": "Against 12 measured cases on GaN and SiC, ten of this method's conduction edges were within about 0.8 eV, as often high as low. MgO's was about 3 eV too low, and that of an oxide of Al and Ti 1.5 eV too high. So a change in the barrier for electrons between insulators was no better than predicting none.", "caveats": ["By our own rule, a cell is partly crystallised if its cations' strongest Bragg peak is over half a perfect crystal's. Glassy ones have 0.15 to 0.4 of it, and some lie between.", "The hybrid's gaps of these glasses can miss those of real films by about 2 eV either way. Silica's is 9.9 eV against a measured 8.9 (Afanas'ev and Stesmans, 2000), and MgO's barriers on GaN are 2.3 eV for holes and 0.1 for electrons, against a measured 1.2 and 2.8 (Supardan and colleagues, 2019)."], "against_photoemission": "This very pair wasn't compared. In the check's Al₂O₃ on GaN, the insulator's conduction edge over the channel's valence edge is 0.13 eV above the median of 3 series of measurements (whose values span 0.8 eV), and the barrier for holes is within 0.1 eV of the median of 2 series of measurements (whose values span 0.8 eV). This design may miss by another amount.", "quench_ps": 13.8, "partly_crystallised": false, "strongest_bragg_peak_of_the_cations": 0.228, "barriers_ev": {"electrons": 1.172, "holes": 1.711}, "r2scan_gap_at_one_k_point_ev": 1.821, "largest_force_left_ev_angstrom": 0.088, "structure_from_learned_potential": {"lattice_angstrom": [[9.567, 5.524, 0.0], [-9.567, 5.524, 0.0], [0.0, 0.0, 47.072]], "sites_fractional": [["Ga", 0.9989, 0.4987, 0.5962], ["Ga", 0.1665, 0.8319, 0.5974], ["Ga", 0.9961, 0.997, 0.5957], ["Ga", 0.1686, 0.3369, 0.5955], ["Ga", 0.3374, 0.6679, 0.5933], ["Ga", 0.3347, 0.1694, 0.599], ["Ga", 0.4986, 0.4956, 0.5935], ["Ga", 0.6702, 0.829, 0.597], ["Ga", 0.507, 0.9971, 0.5965], ["Ga", 0.6655, 0.335, 0.5962], ["Ga", 0.8378, 0.6629, 0.5948], ["Ga", 0.8337, 0.1661, 0.596], ["N", 0.1665, 0.6667, 0.5832], ["N", 0.3363, 0.9991, 0.5851], ["N", 0.1661, 0.1669, 0.5835], ["N", 0.3333, 0.4991, 0.5806], ["N", 0.5066, 0.8329, 0.5812], ["N", 0.4957, 0.3274, 0.5814], ["N", 0.6698, 0.6637, 0.5824], ["N", 0.8308, 0.9985, 0.5827], ["N", 0.6681, 0.1682, 0.583], ["N", 0.8352, 0.4974, 0.5815], ["N", 0.0028, 0.8321, 0.5817], ["N", 0.9994, 0.3329, 0.5825], ["Ga", 0.1661, 0.6669, 0.5411], ["Ga", 0.3339, 0.0003, 0.5422], ["Ga", 0.1673, 0.1669, 0.5416], ["Ga", 0.3331, 0.4994, 0.54], ["Ga", 0.5016, 0.8339, 0.5405], ["Ga", 0.4989, 0.3315, 0.5407], ["Ga", 0.6672, 0.6667, 0.5409], ["Ga", 0.8327, 0.9997, 0.5411], ["Ga", 0.6669, 0.1671, 0.5414], ["Ga", 0.8333, 0.4992, 0.5406], ["Ga", 0.0007, 0.8332, 0.5408], ["Ga", 0.9999, 0.3333, 0.541], ["N", 0.0, 0.5, 0.5273], ["N", 0.1667, 0.8333, 0.5273], ["N", 0.0, 0.0, 0.5273], ["N", 0.1667, 0.3333, 0.5273], ["N", 0.3333, 0.6667, 0.5273], ["N", 0.3333, 0.1667, 0.5273], ["N", 0.5, 0.5, 0.5273], ["N", 0.6667, 0.8333, 0.5273], ["N", 0.5, 0.0, 0.5273], ["N", 0.6667, 0.3333, 0.5273], ["N", 0.8333, 0.6667, 0.5273], ["N", 0.8333, 0.1667, 0.5273], ["Ga", 0.0, 0.5, 0.4857], ["Ga", 0.1667, 0.8333, 0.4857], ["Ga", 0.0, 0.0, 0.4857], ["Ga", 0.1667, 0.3333, 0.4857], ["Ga", 0.3333, 0.6667, 0.4857], ["Ga", 0.3333, 0.1667, 0.4857], ["Ga", 0.5, 0.5, 0.4857], ["Ga", 0.6667, 0.8333, 0.4857], ["Ga", 0.5, 0.0, 0.4857], ["Ga", 0.6667, 0.3333, 0.4857], ["Ga", 0.8333, 0.6667, 0.4857], ["Ga", 0.8333, 0.1667, 0.4857], ["N", 0.1667, 0.6667, 0.4721], ["N", 0.3333, 1.0, 0.4721], ["N", 0.1667, 0.1667, 0.4721], ["N", 0.3333, 0.5, 0.4721], ["N", 0.5, 0.8333, 0.4721], ["N", 0.5, 0.3333, 0.4721], ["N", 0.6667, 0.6667, 0.4721], ["N", 0.8333, 1.0, 0.4721], ["N", 0.6667, 0.1667, 0.4721], ["N", 0.8333, 0.5, 0.4721], ["N", 0.0, 0.8333, 0.4721], ["N", 1.0, 0.3333, 0.4721], ["Ga", 0.1667, 0.6667, 0.4305], ["Ga", 0.3333, 1.0, 0.4305], ["Ga", 0.1667, 0.1667, 0.4305], ["Ga", 0.3333, 0.5, 0.4305], ["Ga", 0.5, 0.8333, 0.4305], ["Ga", 0.5, 0.3333, 0.4305], ["Ga", 0.6667, 0.6667, 0.4305], ["Ga", 0.8333, 1.0, 0.4305], ["Ga", 0.6667, 0.1667, 0.4305], ["Ga", 0.8333, 0.5, 0.4305], ["Ga", 0.0, 0.8333, 0.4305], ["Ga", 1.0, 0.3333, 0.4305], ["N", 0.0, 0.5, 0.4169], ["N", 0.1667, 0.8333, 0.4169], ["N", 0.0, 0.0, 0.4169], ["N", 0.1667, 0.3333, 0.4169], ["N", 0.3333, 0.6667, 0.4169], ["N", 0.3333, 0.1667, 0.4169], ["N", 0.5, 0.5, 0.4169], ["N", 0.6667, 0.8333, 0.4169], ["N", 0.5, 0.0, 0.4169], ["N", 0.6667, 0.3333, 0.4169], ["N", 0.8333, 0.6667, 0.4169], ["N", 0.8333, 0.1667, 0.4169], ["Ga", 0.0, 0.5, 0.3754], ["Ga", 0.1667, 0.8333, 0.3754], ["Ga", 0.0, 0.0, 0.3754], ["Ga", 0.1667, 0.3333, 0.3754], ["Ga", 0.3333, 0.6667, 0.3754], ["Ga", 0.3333, 0.1667, 0.3754], ["Ga", 0.5, 0.5, 0.3754], ["Ga", 0.6667, 0.8333, 0.3754], ["Ga", 0.5, 0.0, 0.3754], ["Ga", 0.6667, 0.3333, 0.3754], ["Ga", 0.8333, 0.6667, 0.3754], ["Ga", 0.8333, 0.1667, 0.3754], ["N", 0.1667, 0.6667, 0.3618], ["N", 0.3333, 1.0, 0.3618], ["N", 0.1667, 0.1667, 0.3618], ["N", 0.3333, 0.5, 0.3618], ["N", 0.5, 0.8333, 0.3618], ["N", 0.5, 0.3333, 0.3618], ["N", 0.6667, 0.6667, 0.3618], ["N", 0.8333, 1.0, 0.3618], ["N", 0.6667, 0.1667, 0.3618], ["N", 0.8333, 0.5, 0.3618], ["N", 0.0, 0.8333, 0.3618], ["N", 1.0, 0.3333, 0.3618], ["H", 0.3333, 1.0, 0.3401], ["H", 0.1667, 0.1667, 0.3401], ["H", 0.3333, 0.5, 0.3401], ["H", 0.5, 0.8333, 0.3401], ["H", 0.6667, 0.6667, 0.3401], ["H", 0.6667, 0.1667, 0.3401], ["H", 0.8333, 0.5, 0.3401], ["H", 0.0, 0.8333, 0.3401], ["H", 1.0, 0.3333, 0.3401], ["Ga", 0.9968, 0.4998, 0.0003], ["Ga", 0.1682, 0.8373, 0.0007], ["Ga", 0.0054, 0.011, 0.9983], ["Ga", 0.1735, 0.3356, 0.9994], ["Ga", 0.3273, 0.6665, 0.0017], ["Ga", 0.3327, 0.1657, 0.003], ["Ga", 0.5002, 0.5063, 0.9999], ["Ga", 0.6664, 0.8401, 0.0013], ["Ga", 0.5005, 0.0041, 0.0016], ["Ga", 0.6685, 0.3365, 0.0002], ["Ga", 0.8388, 0.6718, 0.0004], ["Ga", 0.8349, 0.1735, 0.9977], ["N", 0.1626, 0.6677, 0.0144], ["N", 0.3341, 0.9995, 0.0152], ["N", 0.1689, 0.1709, 0.0148], ["N", 0.3351, 0.504, 0.0142], ["N", 0.4972, 0.8339, 0.0136], ["N", 0.5009, 0.3391, 0.0129], ["N", 0.6694, 0.6722, 0.0128], ["N", 0.8352, 0.0063, 0.0124], ["N", 0.6692, 0.1699, 0.0142], ["N", 0.8306, 0.504, 0.0145], ["N", 0.0026, 0.8419, 0.0129], ["N", 0.0047, 0.3333, 0.0125], ["Ga", 0.1656, 0.6666, 0.0554], ["Ga", 0.3333, 0.9993, 0.056], ["Ga", 0.1664, 0.1672, 0.0555], ["Ga", 0.3333, 0.4999, 0.0553], ["Ga", 0.4996, 0.8334, 0.0554], ["Ga", 0.5009, 0.3347, 0.0549], ["Ga", 0.6671, 0.6671, 0.0549], ["Ga", 0.8347, 0.002, 0.0544], ["Ga", 0.6679, 0.1674, 0.0552], ["Ga", 0.833, 0.5005, 0.0554], ["Ga", 0.0005, 0.8351, 0.0547], ["Ga", 0.0007, 0.3329, 0.0544], ["N", 0.0, 0.5, 0.0688], ["N", 0.1667, 0.8333, 0.0688], ["N", 0.0, 0.0, 0.0688], ["N", 0.1667, 0.3333, 0.0688], ["N", 0.3333, 0.6667, 0.0688], ["N", 0.3333, 0.1667, 0.0688], ["N", 0.5, 0.5, 0.0688], ["N", 0.6667, 0.8333, 0.0688], ["N", 0.5, 0.0, 0.0688], ["N", 0.6667, 0.3333, 0.0688], ["N", 0.8333, 0.6667, 0.0688], ["N", 0.8333, 0.1667, 0.0688], ["Ga", 0.0, 0.5, 0.1103], ["Ga", 0.1667, 0.8333, 0.1103], ["Ga", 0.0, 0.0, 0.1103], ["Ga", 0.1667, 0.3333, 0.1103], ["Ga", 0.3333, 0.6667, 0.1103], ["Ga", 0.3333, 0.1667, 0.1103], ["Ga", 0.5, 0.5, 0.1103], ["Ga", 0.6667, 0.8333, 0.1103], ["Ga", 0.5, 0.0, 0.1103], ["Ga", 0.6667, 0.3333, 0.1103], ["Ga", 0.8333, 0.6667, 0.1103], ["Ga", 0.8333, 0.1667, 0.1103], ["N", 0.1667, 0.6667, 0.1239], ["N", 0.3333, 1.0, 0.1239], ["N", 0.1667, 0.1667, 0.1239], ["N", 0.3333, 0.5, 0.1239], ["N", 0.5, 0.8333, 0.1239], ["N", 0.5, 0.3333, 0.1239], ["N", 0.6667, 0.6667, 0.1239], ["N", 0.8333, 1.0, 0.1239], ["N", 0.6667, 0.1667, 0.1239], ["N", 0.8333, 0.5, 0.1239], ["N", 0.0, 0.8333, 0.1239], ["N", 1.0, 0.3333, 0.1239], ["Ga", 0.1667, 0.6667, 0.1655], ["Ga", 0.3333, 1.0, 0.1655], ["Ga", 0.1667, 0.1667, 0.1655], ["Ga", 0.3333, 0.5, 0.1655], ["Ga", 0.5, 0.8333, 0.1655], ["Ga", 0.5, 0.3333, 0.1655], ["Ga", 0.6667, 0.6667, 0.1655], ["Ga", 0.8333, 1.0, 0.1655], ["Ga", 0.6667, 0.1667, 0.1655], ["Ga", 0.8333, 0.5, 0.1655], ["Ga", 0.0, 0.8333, 0.1655], ["Ga", 1.0, 0.3333, 0.1655], ["N", 0.0, 0.5, 0.1791], ["N", 0.1667, 0.8333, 0.1791], ["N", 0.0, 0.0, 0.1791], ["N", 0.1667, 0.3333, 0.1791], ["N", 0.3333, 0.6667, 0.1791], ["N", 0.3333, 0.1667, 0.1791], ["N", 0.5, 0.5, 0.1791], ["N", 0.6667, 0.8333, 0.1791], ["N", 0.5, 0.0, 0.1791], ["N", 0.6667, 0.3333, 0.1791], ["N", 0.8333, 0.6667, 0.1791], ["N", 0.8333, 0.1667, 0.1791], ["Ga", 0.0, 0.5, 0.2207], ["Ga", 0.1667, 0.8333, 0.2207], ["Ga", 0.0, 0.0, 0.2207], ["Ga", 0.1667, 0.3333, 0.2207], ["Ga", 0.3333, 0.6667, 0.2207], ["Ga", 0.3333, 0.1667, 0.2207], ["Ga", 0.5, 0.5, 0.2207], ["Ga", 0.6667, 0.8333, 0.2207], ["Ga", 0.5, 0.0, 0.2207], ["Ga", 0.6667, 0.3333, 0.2207], ["Ga", 0.8333, 0.6667, 0.2207], ["Ga", 0.8333, 0.1667, 0.2207], ["N", 0.1667, 0.6667, 0.2343], ["N", 0.3333, 1.0, 0.2343], ["N", 0.1667, 0.1667, 0.2343], ["N", 0.3333, 0.5, 0.2343], ["N", 0.5, 0.8333, 0.2343], ["N", 0.5, 0.3333, 0.2343], ["N", 0.6667, 0.6667, 0.2343], ["N", 0.8333, 1.0, 0.2343], ["N", 0.6667, 0.1667, 0.2343], ["N", 0.8333, 0.5, 0.2343], ["N", 0.0, 0.8333, 0.2343], ["N", 1.0, 0.3333, 0.2343], ["H", 0.3333, 1.0, 0.256], ["H", 0.1667, 0.1667, 0.256], ["H", 0.3333, 0.5, 0.256], ["H", 0.5, 0.8333, 0.256], ["H", 0.6667, 0.6667, 0.256], ["H", 0.6667, 0.1667, 0.256], ["H", 0.8333, 0.5, 0.256], ["H", 0.0, 0.8333, 0.256], ["H", 1.0, 0.3333, 0.256], ["O", 0.5862, 0.3121, 0.8335], ["O", 0.8276, 0.0598, 0.7802], ["Al", 0.8347, 0.3512, 0.9405], ["O", 0.3069, 0.0624, 0.7656], ["Al", 0.1107, 0.3537, 0.899], ["Al", 0.3675, 0.6517, 0.7477], ["O", 0.1066, 0.2029, 0.9147], ["O", 0.9825, 0.9646, 0.6335], ["O", 0.0934, 0.3212, 0.8613], ["O", 0.8481, 0.8585, 0.8628], ["Al", 0.6916, 0.0924, 0.6574], ["Al", 0.9559, 0.5214, 0.8947], ["Al", 0.3148, 0.2279, 0.6807], ["O", 0.2992, 0.1473, 0.6381], ["O", 0.1034, 0.5769, 0.87], ["Al", 0.523, 0.8065, 0.6527], ["O", 0.3868, 0.2533, 0.9188], ["Al", 0.672, 0.5065, 0.8329], ["Al", 0.3053, 0.0233, 0.7285], ["Al", 0.9257, 0.7592, 0.8572], ["O", 0.6871, 0.6768, 0.9121], ["Al", 0.2286, 0.7274, 0.9401], ["O", 0.612, 0.1307, 0.9137], ["Al", 0.1556, 0.6994, 0.7858], ["Al", 0.7004, 0.0752, 0.8021], ["Al", 0.5338, 0.8793, 0.846], ["O", 0.5885, 0.5745, 0.8113], ["Al", 0.3879, 0.0211, 0.7934], ["O", 0.6161, 0.8769, 0.8131], ["O", 0.0606, 0.0924, 0.7606], ["O", 0.0257, 0.7332, 0.7767], ["O", 0.8146, 0.2489, 0.8172], ["Sn", 0.49, 0.1761, 0.9389], ["Al", 0.9713, 0.0318, 0.9256], ["O", 0.0404, 0.0736, 0.9611], ["O", 0.7119, 0.1013, 0.7302], ["O", 0.8475, 0.6451, 0.8286], ["O", 0.6518, 0.3551, 0.6333], ["Al", 0.6971, 0.2443, 0.8442], ["O", 0.0893, 0.5999, 0.8179], ["O", 0.4471, 0.658, 0.6754], ["O", 0.1112, 0.8449, 0.849], ["O", 0.7143, 0.227, 0.6782], ["Al", 0.7288, 0.8245, 0.8889], ["O", 0.9013, 0.9807, 0.714], ["O", 0.0607, 0.0644, 0.8182], ["Al", 0.4054, 0.2552, 0.8396], ["Al", 0.4329, 0.4587, 0.7892], ["Al", 0.0995, 0.4625, 0.7091], ["O", 0.6465, 0.5847, 0.6742], ["Sn", 0.0034, 0.6567, 0.6613], ["O", 0.4596, 0.0486, 0.712], ["O", 0.9541, 0.4752, 0.9639], ["O", 0.4707, 0.6314, 0.7756], ["Al", 0.5765, 0.4243, 0.6543], ["Al", 0.7808, 0.7408, 0.6561], ["O", 0.2391, 0.1753, 0.8581], ["Al", 0.6821, 0.6975, 0.9486], ["O", 0.467, 0.4685, 0.6319], ["Al", 0.6011, 0.2215, 0.7026], ["O", 0.1397, 0.8982, 0.7219], ["O", 0.8468, 0.6534, 0.6342], ["O", 0.48, 0.3376, 0.7723], ["O", 0.0262, 0.3236, 0.6858], ["Al", 0.629, 0.7381, 0.7954], ["O", 0.5636, 0.7966, 0.877], ["O", 0.8145, 0.8034, 0.7872], ["O", 0.2723, 0.5355, 0.7206], ["O", 0.6592, 0.313, 0.9614], ["O", 0.2693, 0.3579, 0.7681], ["Al", 0.0015, 0.3396, 0.6506], ["O", 0.5119, 0.5613, 0.9599], ["O", 0.0577, 0.5894, 0.6944], ["O", 0.353, 0.7706, 0.8557], ["O", 0.9316, 0.7889, 0.6796], ["O", 0.9742, 0.3775, 0.9123], ["O", 0.8099, 0.1757, 0.9578], ["O", 0.9943, 0.4937, 0.6367], ["O", 0.1582, 0.8161, 0.9616], ["O", 0.0954, 0.345, 0.8079], ["Al", 0.942, 0.992, 0.788], ["O", 0.2928, 0.5204, 0.9079], ["O", 0.3441, 0.3541, 0.8208], ["Al", 0.2336, 0.2063, 0.9415], ["O", 0.371, 0.6736, 0.6311], ["O", 0.5772, 0.1296, 0.7866], ["O", 0.5553, 0.9747, 0.6332], ["O", 0.0155, 0.3363, 0.743], ["O", 0.8521, 0.1831, 0.636], ["O", 0.6114, 0.497, 0.8676], ["O", 0.3418, 0.3979, 0.6785], ["Al", 0.8621, 0.6586, 0.7905], ["Sn", 0.6522, 0.0047, 0.9375], ["Al", 0.4868, 0.5528, 0.6951], ["O", 0.2443, 0.3552, 0.9612], ["O", 0.6117, 0.938, 0.6808], ["Al", 0.0228, 0.931, 0.7044], ["O", 0.8943, 0.6445, 0.8845], ["O", 0.7931, 0.9746, 0.9132], ["O", 0.4653, 0.8234, 0.7384], ["Al", 0.1389, 0.9932, 0.6476], ["O", 0.377, 0.8004, 0.9178], ["O", 0.0709, 0.6639, 0.9206], ["Al", 0.2454, 0.1892, 0.7595], ["O", 0.1688, 0.3829, 0.6341], ["O", 0.149, 0.8348, 0.6388], ["O", 0.303, 0.8437, 0.8012], ["O", 0.8399, 0.3823, 0.8628], ["Sn", 0.8975, 0.1265, 0.7366], ["O", 0.0012, 0.8959, 0.9188], ["O", 0.6295, 0.3148, 0.7351], ["Al", 0.0042, 0.7639, 0.9376], ["Al", 0.1719, 0.0188, 0.838], ["Al", 0.1802, 0.7234, 0.8454], ["Al", 0.7197, 0.5413, 0.8964], ["Al", 0.3421, 0.5223, 0.9452], ["O", 0.4954, 0.0036, 0.9621], ["O", 0.666, 0.8452, 0.9607], ["O", 0.3254, 0.2093, 0.7239], ["Al", 0.5617, 0.9578, 0.7159], ["O", 0.7812, 0.4444, 0.9158], ["O", 0.2067, 0.5887, 0.7693], ["O", 0.2898, 0.6333, 0.9624], ["O", 0.5043, 0.2971, 0.6844], ["O", 0.528, 0.5262, 0.7283], ["Al", 0.3771, 0.7011, 0.8894], ["O", 0.3185, 0.1353, 0.9648], ["O", 0.7518, 0.4736, 0.7879], ["Sn", 0.9995, 0.4099, 0.8369], ["O", 0.1556, 0.0662, 0.6817], ["O", 0.3406, 0.0867, 0.8229], ["O", 0.6047, 0.0597, 0.843], ["Al", 0.1616, 0.2575, 0.833], ["Al", 0.1377, 0.4038, 0.7716], ["Al", 0.3422, 0.5106, 0.649], ["O", 0.8389, 0.6997, 0.9605], ["Al", 0.4976, 0.3625, 0.7333], ["Al", 0.6323, 0.3117, 0.7737], ["O", 0.6776, 0.8045, 0.6373]]}, "structure_after_r2scan": {"lattice_angstrom": [[9.567, 5.524, 0.0], [-9.567, 5.524, 0.0], [0.0, 0.0, 47.072]], "sites_fractional": [["Ga", 0.9983, 0.4976, 0.5962], ["Ga", 0.166, 0.8309, 0.5974], ["Ga", 0.997, 0.9972, 0.5954], ["Ga", 0.1681, 0.3355, 0.5955], ["Ga", 0.337, 0.6669, 0.5937], ["Ga", 0.3338, 0.1667, 0.5979], ["Ga", 0.497, 0.4939, 0.5937], ["Ga", 0.6697, 0.8275, 0.5973], ["Ga", 0.5069, 0.9956, 0.5966], ["Ga", 0.6643, 0.3339, 0.5963], ["Ga", 0.837, 0.6623, 0.5946], ["Ga", 0.8325, 0.1647, 0.5964], ["N", 0.1663, 0.6657, 0.5834], ["N", 0.3363, 0.9966, 0.5846], ["N", 0.1662, 0.167, 0.5828], ["N", 0.3326, 0.4985, 0.5807], ["N", 0.5062, 0.8313, 0.5815], ["N", 0.4958, 0.3273, 0.5812], ["N", 0.6685, 0.6623, 0.5826], ["N", 0.83, 0.9973, 0.5829], ["N", 0.6676, 0.1671, 0.5831], ["N", 0.8344, 0.4964, 0.5817], ["N", 0.0024, 0.831, 0.5817], ["N", 0.9986, 0.3315, 0.5826], ["Ga", 0.1661, 0.6669, 0.5413], ["Ga", 0.3339, 0.9998, 0.5421], ["Ga", 0.1672, 0.1672, 0.5414], ["Ga", 0.333, 0.4994, 0.5402], ["Ga", 0.5017, 0.8337, 0.5407], ["Ga", 0.4991, 0.3317, 0.5406], ["Ga", 0.6671, 0.6667, 0.541], ["Ga", 0.8325, 0.9996, 0.5413], ["Ga", 0.6668, 0.167, 0.5415], ["Ga", 0.8333, 0.4992, 0.5407], ["Ga", 0.0007, 0.8331, 0.5408], ["Ga", 0.9997, 0.3331, 0.5411], ["N", 0.0, 0.5, 0.5273], ["N", 0.1667, 0.8333, 0.5273], ["N", 0.0, 0.0, 0.5273], ["N", 0.1667, 0.3333, 0.5273], ["N", 0.3333, 0.6667, 0.5273], ["N", 0.3333, 0.1667, 0.5273], ["N", 0.5, 0.5, 0.5273], ["N", 0.6667, 0.8333, 0.5273], ["N", 0.5, 0.0, 0.5273], ["N", 0.6667, 0.3333, 0.5273], ["N", 0.8333, 0.6667, 0.5273], ["N", 0.8333, 0.1667, 0.5273], ["Ga", 0.0, 0.5, 0.4857], ["Ga", 0.1667, 0.8333, 0.4857], ["Ga", 0.0, 0.0, 0.4857], ["Ga", 0.1667, 0.3333, 0.4857], ["Ga", 0.3333, 0.6667, 0.4857], ["Ga", 0.3333, 0.1667, 0.4857], ["Ga", 0.5, 0.5, 0.4857], ["Ga", 0.6667, 0.8333, 0.4857], ["Ga", 0.5, 0.0, 0.4857], ["Ga", 0.6667, 0.3333, 0.4857], ["Ga", 0.8333, 0.6667, 0.4857], ["Ga", 0.8333, 0.1667, 0.4857], ["N", 0.1667, 0.6667, 0.4721], ["N", 0.3333, 1.0, 0.4721], ["N", 0.1667, 0.1667, 0.4721], ["N", 0.3333, 0.5, 0.4721], ["N", 0.5, 0.8333, 0.4721], ["N", 0.5, 0.3333, 0.4721], ["N", 0.6667, 0.6667, 0.4721], ["N", 0.8333, 1.0, 0.4721], ["N", 0.6667, 0.1667, 0.4721], ["N", 0.8333, 0.5, 0.4721], ["N", 0.0, 0.8333, 0.4721], ["N", 1.0, 0.3333, 0.4721], ["Ga", 0.1667, 0.6667, 0.4305], ["Ga", 0.3333, 1.0, 0.4305], ["Ga", 0.1667, 0.1667, 0.4305], ["Ga", 0.3333, 0.5, 0.4305], ["Ga", 0.5, 0.8333, 0.4305], ["Ga", 0.5, 0.3333, 0.4305], ["Ga", 0.6667, 0.6667, 0.4305], ["Ga", 0.8333, 1.0, 0.4305], ["Ga", 0.6667, 0.1667, 0.4305], ["Ga", 0.8333, 0.5, 0.4305], ["Ga", 0.0, 0.8333, 0.4305], ["Ga", 1.0, 0.3333, 0.4305], ["N", 0.0, 0.5, 0.4169], ["N", 0.1667, 0.8333, 0.4169], ["N", 0.0, 0.0, 0.4169], ["N", 0.1667, 0.3333, 0.4169], ["N", 0.3333, 0.6667, 0.4169], ["N", 0.3333, 0.1667, 0.4169], ["N", 0.5, 0.5, 0.4169], ["N", 0.6667, 0.8333, 0.4169], ["N", 0.5, 0.0, 0.4169], ["N", 0.6667, 0.3333, 0.4169], ["N", 0.8333, 0.6667, 0.4169], ["N", 0.8333, 0.1667, 0.4169], ["Ga", 0.0, 0.5, 0.3754], ["Ga", 0.1667, 0.8333, 0.3754], ["Ga", 0.0, 0.0, 0.3754], ["Ga", 0.1667, 0.3333, 0.3754], ["Ga", 0.3333, 0.6667, 0.3754], ["Ga", 0.3333, 0.1667, 0.3754], ["Ga", 0.5, 0.5, 0.3754], ["Ga", 0.6667, 0.8333, 0.3754], ["Ga", 0.5, 0.0, 0.3754], ["Ga", 0.6667, 0.3333, 0.3754], ["Ga", 0.8333, 0.6667, 0.3754], ["Ga", 0.8333, 0.1667, 0.3754], ["N", 0.1667, 0.6667, 0.3618], ["N", 0.3333, 1.0, 0.3618], ["N", 0.1667, 0.1667, 0.3618], ["N", 0.3333, 0.5, 0.3618], ["N", 0.5, 0.8333, 0.3618], ["N", 0.5, 0.3333, 0.3618], ["N", 0.6667, 0.6667, 0.3618], ["N", 0.8333, 1.0, 0.3618], ["N", 0.6667, 0.1667, 0.3618], ["N", 0.8333, 0.5, 0.3618], ["N", 0.0, 0.8333, 0.3618], ["N", 1.0, 0.3333, 0.3618], ["H", 0.3333, 1.0, 0.3401], ["H", 0.1667, 0.1667, 0.3401], ["H", 0.3333, 0.5, 0.3401], ["H", 0.5, 0.8333, 0.3401], ["H", 0.6667, 0.6667, 0.3401], ["H", 0.6667, 0.1667, 0.3401], ["H", 0.8333, 0.5, 0.3401], ["H", 0.0, 0.8333, 0.3401], ["H", 1.0, 0.3333, 0.3401], ["Ga", 0.9954, 0.4984, 0.0003], ["Ga", 0.1666, 0.836, 0.0004], ["Ga", 0.0046, 0.0098, 0.9982], ["Ga", 0.1722, 0.3342, 0.9994], ["Ga", 0.3256, 0.6651, 0.0015], ["Ga", 0.3317, 0.1646, 0.003], ["Ga", 0.4985, 0.5049, 0.0], ["Ga", 0.6652, 0.8394, 0.0013], ["Ga", 0.4992, 0.0027, 0.0015], ["Ga", 0.6667, 0.3347, 0.0], ["Ga", 0.8375, 0.6705, 0.0005], ["Ga", 0.8335, 0.1725, 0.9977], ["N", 0.1614, 0.6668, 0.0143], ["N", 0.3329, 0.9981, 0.0151], ["N", 0.1679, 0.1698, 0.0147], ["N", 0.3338, 0.5029, 0.0141], ["N", 0.4959, 0.8326, 0.0136], ["N", 0.4999, 0.3383, 0.013], ["N", 0.668, 0.6712, 0.0128], ["N", 0.8345, 0.0055, 0.0123], ["N", 0.6682, 0.1687, 0.0142], ["N", 0.8291, 0.5025, 0.0144], ["N", 0.0014, 0.8408, 0.0129], ["N", 0.0036, 0.3321, 0.0125], ["Ga", 0.1655, 0.6665, 0.0554], ["Ga", 0.3331, 0.999, 0.0559], ["Ga", 0.1661, 0.1671, 0.0555], ["Ga", 0.333, 0.4998, 0.0554], ["Ga", 0.4992, 0.8332, 0.0554], ["Ga", 0.5008, 0.3346, 0.055], ["Ga", 0.6671, 0.667, 0.055], ["Ga", 0.8346, 0.002, 0.0544], ["Ga", 0.6677, 0.1672, 0.0552], ["Ga", 0.8326, 0.5003, 0.0553], ["Ga", 0.0005, 0.835, 0.0547], ["Ga", 0.0005, 0.3325, 0.0544], ["N", 0.0, 0.5, 0.0688], ["N", 0.1667, 0.8333, 0.0688], ["N", 0.0, 0.0, 0.0688], ["N", 0.1667, 0.3333, 0.0688], ["N", 0.3333, 0.6667, 0.0688], ["N", 0.3333, 0.1667, 0.0688], ["N", 0.5, 0.5, 0.0688], ["N", 0.6667, 0.8333, 0.0688], ["N", 0.5, 0.0, 0.0688], ["N", 0.6667, 0.3333, 0.0688], ["N", 0.8333, 0.6667, 0.0688], ["N", 0.8333, 0.1667, 0.0688], ["Ga", 0.0, 0.5, 0.1103], ["Ga", 0.1667, 0.8333, 0.1103], ["Ga", 0.0, 0.0, 0.1103], ["Ga", 0.1667, 0.3333, 0.1103], ["Ga", 0.3333, 0.6667, 0.1103], ["Ga", 0.3333, 0.1667, 0.1103], ["Ga", 0.5, 0.5, 0.1103], ["Ga", 0.6667, 0.8333, 0.1103], ["Ga", 0.5, 0.0, 0.1103], ["Ga", 0.6667, 0.3333, 0.1103], ["Ga", 0.8333, 0.6667, 0.1103], ["Ga", 0.8333, 0.1667, 0.1103], ["N", 0.1667, 0.6667, 0.1239], ["N", 0.3333, 1.0, 0.1239], ["N", 0.1667, 0.1667, 0.1239], ["N", 0.3333, 0.5, 0.1239], ["N", 0.5, 0.8333, 0.1239], ["N", 0.5, 0.3333, 0.1239], ["N", 0.6667, 0.6667, 0.1239], ["N", 0.8333, 1.0, 0.1239], ["N", 0.6667, 0.1667, 0.1239], ["N", 0.8333, 0.5, 0.1239], ["N", 0.0, 0.8333, 0.1239], ["N", 1.0, 0.3333, 0.1239], ["Ga", 0.1667, 0.6667, 0.1655], ["Ga", 0.3333, 1.0, 0.1655], ["Ga", 0.1667, 0.1667, 0.1655], ["Ga", 0.3333, 0.5, 0.1655], ["Ga", 0.5, 0.8333, 0.1655], ["Ga", 0.5, 0.3333, 0.1655], ["Ga", 0.6667, 0.6667, 0.1655], ["Ga", 0.8333, 1.0, 0.1655], ["Ga", 0.6667, 0.1667, 0.1655], ["Ga", 0.8333, 0.5, 0.1655], ["Ga", 0.0, 0.8333, 0.1655], ["Ga", 1.0, 0.3333, 0.1655], ["N", 0.0, 0.5, 0.1791], ["N", 0.1667, 0.8333, 0.1791], ["N", 0.0, 0.0, 0.1791], ["N", 0.1667, 0.3333, 0.1791], ["N", 0.3333, 0.6667, 0.1791], ["N", 0.3333, 0.1667, 0.1791], ["N", 0.5, 0.5, 0.1791], ["N", 0.6667, 0.8333, 0.1791], ["N", 0.5, 0.0, 0.1791], ["N", 0.6667, 0.3333, 0.1791], ["N", 0.8333, 0.6667, 0.1791], ["N", 0.8333, 0.1667, 0.1791], ["Ga", 0.0, 0.5, 0.2207], ["Ga", 0.1667, 0.8333, 0.2207], ["Ga", 0.0, 0.0, 0.2207], ["Ga", 0.1667, 0.3333, 0.2207], ["Ga", 0.3333, 0.6667, 0.2207], ["Ga", 0.3333, 0.1667, 0.2207], ["Ga", 0.5, 0.5, 0.2207], ["Ga", 0.6667, 0.8333, 0.2207], ["Ga", 0.5, 0.0, 0.2207], ["Ga", 0.6667, 0.3333, 0.2207], ["Ga", 0.8333, 0.6667, 0.2207], ["Ga", 0.8333, 0.1667, 0.2207], ["N", 0.1667, 0.6667, 0.2343], ["N", 0.3333, 1.0, 0.2343], ["N", 0.1667, 0.1667, 0.2343], ["N", 0.3333, 0.5, 0.2343], ["N", 0.5, 0.8333, 0.2343], ["N", 0.5, 0.3333, 0.2343], ["N", 0.6667, 0.6667, 0.2343], ["N", 0.8333, 1.0, 0.2343], ["N", 0.6667, 0.1667, 0.2343], ["N", 0.8333, 0.5, 0.2343], ["N", 0.0, 0.8333, 0.2343], ["N", 1.0, 0.3333, 0.2343], ["H", 0.3333, 1.0, 0.256], ["H", 0.1667, 0.1667, 0.256], ["H", 0.3333, 0.5, 0.256], ["H", 0.5, 0.8333, 0.256], ["H", 0.6667, 0.6667, 0.256], ["H", 0.6667, 0.1667, 0.256], ["H", 0.8333, 0.5, 0.256], ["H", 0.0, 0.8333, 0.256], ["H", 1.0, 0.3333, 0.256], ["O", 0.5751, 0.3065, 0.8348], ["O", 0.8174, 0.0512, 0.7822], ["Al", 0.8322, 0.3488, 0.9407], ["O", 0.2959, 0.0521, 0.767], ["Al", 0.1034, 0.3479, 0.8995], ["Al", 0.3568, 0.644, 0.7486], ["O", 0.1012, 0.1982, 0.9149], ["O", 0.9885, 0.9721, 0.6332], ["O", 0.0815, 0.3133, 0.8621], ["O", 0.8367, 0.849, 0.8626], ["Al", 0.6886, 0.0906, 0.6583], ["Al", 0.9475, 0.5155, 0.8944], ["Al", 0.3058, 0.2261, 0.685], ["O", 0.3013, 0.143, 0.6364], ["O", 0.0946, 0.5722, 0.8692], ["Al", 0.5219, 0.8038, 0.6534], ["O", 0.3774, 0.24, 0.9179], ["Al", 0.6579, 0.4999, 0.8351], ["Al", 0.2964, 0.0136, 0.7299], ["Al", 0.9147, 0.7498, 0.8572], ["O", 0.6816, 0.6733, 0.9127], ["Al", 0.218, 0.7188, 0.9401], ["O", 0.6055, 0.1234, 0.9133], ["Al", 0.1383, 0.6882, 0.7861], ["Al", 0.6896, 0.0672, 0.8034], ["Al", 0.5256, 0.8732, 0.8473], ["O", 0.576, 0.566, 0.8127], ["Al", 0.3732, 0.0104, 0.7955], ["O", 0.6026, 0.8677, 0.8141], ["O", 0.049, 0.0822, 0.7624], ["O", 0.0108, 0.7236, 0.7765], ["O", 0.8024, 0.2433, 0.8177], ["Sn", 0.4852, 0.1699, 0.9387], ["Al", 0.967, 0.0267, 0.9254], ["O", 0.0389, 0.0673, 0.9607], ["O", 0.7027, 0.0886, 0.7326], ["O", 0.8335, 0.6329, 0.8291], ["O", 0.6461, 0.3493, 0.6335], ["Al", 0.6869, 0.2385, 0.8452], ["O", 0.071, 0.5891, 0.8178], ["O", 0.4475, 0.6551, 0.6762], ["O", 0.0992, 0.8368, 0.8494], ["O", 0.7049, 0.2204, 0.6799], ["Al", 0.7212, 0.8185, 0.8893], ["O", 0.8988, 0.9813, 0.7139], ["O", 0.0502, 0.0568, 0.8196], ["Al", 0.3937, 0.2482, 0.8414], ["Al", 0.4205, 0.4499, 0.7909], ["Al", 0.0897, 0.4579, 0.7096], ["O", 0.6391, 0.5712, 0.6744], ["Sn", 0.9992, 0.6552, 0.6612], ["O", 0.4501, 0.0404, 0.7131], ["O", 0.9515, 0.4713, 0.9641], ["O", 0.4594, 0.6221, 0.7765], ["Al", 0.5626, 0.4098, 0.6542], ["Al", 0.7707, 0.7275, 0.6567], ["O", 0.2273, 0.1685, 0.8596], ["Al", 0.6776, 0.6945, 0.949], ["O", 0.4611, 0.4639, 0.632], ["Al", 0.5878, 0.2143, 0.7032], ["O", 0.1309, 0.894, 0.7222], ["O", 0.8439, 0.6507, 0.6341], ["O", 0.4688, 0.3288, 0.7742], ["O", 0.022, 0.3222, 0.6858], ["Al", 0.6165, 0.7291, 0.7965], ["O", 0.5549, 0.7902, 0.8781], ["O", 0.8012, 0.7937, 0.7884], ["O", 0.2604, 0.5285, 0.7217], ["O", 0.6537, 0.3073, 0.9613], ["O", 0.2585, 0.3488, 0.7694], ["Al", 1.0, 0.3397, 0.6506], ["O", 0.5073, 0.5579, 0.96], ["O", 0.0492, 0.5851, 0.6945], ["O", 0.3446, 0.7626, 0.8559], ["O", 0.9225, 0.7829, 0.6799], ["O", 0.9675, 0.3729, 0.9124], ["O", 0.8074, 0.1728, 0.9577], ["O", 0.9935, 0.4937, 0.6366], ["O", 0.1512, 0.8107, 0.9615], ["O", 0.0852, 0.3378, 0.8088], ["Al", 0.9299, 0.982, 0.7899], ["O", 0.2847, 0.5138, 0.9081], ["O", 0.3326, 0.3468, 0.8224], ["Al", 0.2281, 0.2004, 0.9416], ["O", 0.3699, 0.6717, 0.6317], ["O", 0.562, 0.1173, 0.7882], ["O", 0.557, 0.9725, 0.6334], ["O", 0.006, 0.3279, 0.744], ["O", 0.8481, 0.184, 0.6365], ["O", 0.5974, 0.4882, 0.8696], ["O", 0.3368, 0.395, 0.6793], ["Al", 0.8481, 0.6464, 0.7909], ["Sn", 0.6504, 0.0028, 0.9375], ["Al", 0.4859, 0.5477, 0.6955], ["O", 0.2405, 0.3507, 0.9611], ["O", 0.6062, 0.9346, 0.6816], ["Al", 0.0161, 0.9269, 0.7039], ["O", 0.8826, 0.6358, 0.8846], ["O", 0.789, 0.9706, 0.9131], ["O", 0.4531, 0.8155, 0.7392], ["Al", 0.1433, 0.9967, 0.6469], ["O", 0.3639, 0.7927, 0.9177], ["O", 0.061, 0.6569, 0.9206], ["Al", 0.2333, 0.1791, 0.7613], ["O", 0.1666, 0.3821, 0.6341], ["O", 0.1454, 0.8322, 0.639], ["O", 0.279, 0.8316, 0.8044], ["O", 0.8301, 0.375, 0.8636], ["Sn", 0.8888, 0.1174, 0.7385], ["O", 0.9946, 0.8899, 0.9182], ["O", 0.6142, 0.3026, 0.7363], ["Al", 0.9977, 0.7593, 0.9375], ["Al", 0.1604, 0.0119, 0.84], ["Al", 0.1749, 0.7204, 0.8436], ["Al", 0.7106, 0.5344, 0.8976], ["Al", 0.3368, 0.5177, 0.9452], ["O", 0.4933, 0.9996, 0.962], ["O", 0.6631, 0.8429, 0.9607], ["O", 0.3157, 0.204, 0.7256], ["Al", 0.5538, 0.9506, 0.7169], ["O", 0.7734, 0.4376, 0.9163], ["O", 0.1967, 0.5822, 0.7704], ["O", 0.2836, 0.6279, 0.9625], ["O", 0.4915, 0.2857, 0.6846], ["O", 0.5211, 0.5197, 0.729], ["Al", 0.3655, 0.6936, 0.8896], ["O", 0.3171, 0.1342, 0.9649], ["O", 0.7428, 0.4638, 0.787], ["Sn", 0.9888, 0.4031, 0.8375], ["O", 0.1534, 0.0628, 0.6816], ["O", 0.3295, 0.08, 0.8247], ["O", 0.597, 0.0535, 0.8444], ["Al", 0.1499, 0.2499, 0.8342], ["Al", 0.1278, 0.3965, 0.7725], ["Al", 0.3389, 0.5079, 0.6495], ["O", 0.8343, 0.696, 0.9606], ["Al", 0.4884, 0.3572, 0.736], ["Al", 0.6205, 0.3, 0.7749], ["O", 0.675, 0.798, 0.6378]]}, "definitions": "The barrier for holes is the channel's valence edge less the insulator's, and that for electrons is the insulator's conduction edge less the channel's. By our own rule, the glass's valence edge passes over one filled level for every 20 anions, which in oxides usually puts it 0.2 to 0.7 eV under the highest, and with nitrogen can put it further. Its conduction edge passes over up to as many empty levels that are spread over fewer than ten atoms.", "run_times": ["r²SCAN and HSE06 on the channel's crystal (4 atoms): 11 s on 16 vCPUs (Intel Xeon).", "melt, quench and vibrations of the glass with PET-MAD, 6 runs (125 atoms): 1,728 to 5,541 s each on 4 vCPUs (AMD EPYC, Intel Xeon).", "r²SCAN relaxation of the glass in the DFT code, 6 runs (125 atoms): 141 to 239 s each on 16 vCPUs (AMD EPYC).", "levels of the glass in the DFT code, once with HSE06 and twice with dielectric-dependent PBE0, 6 runs (125 atoms): 172 to 336 s each on 16 vCPUs (AMD EPYC, Intel Xeon).", "melt and quench of the insulator on the channel with PET-MAD, 10 runs (307 atoms): 1,553 to 4,521 s each on 16 vCPUs (AMD EPYC).", "r²SCAN relaxation of the stack in the DFT code, 10 runs (397 atoms): 429 to 1,533 s each on 16 vCPUs (AMD EPYC, Intel Xeon)."]}